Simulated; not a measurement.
{"formula": "TbCoSi3", "space_group": "I4mm", "property": "Seebeck coefficient against doping and temperature", "of": {"carriers": "holes"}, "method": {"name": "Boltzmann equation at a constant relaxation time, on HSE06's bands without spin–orbit coupling, as our own script fitted them to its levels and r²SCAN's", "program": "Our DFT code and BoltzTraP2 26.3.1", "known_error": "In our tests on five undoped semimetals at 300 K, it had the wrong sign in two, and missed the measured coefficients by 8 to 79 μV/K, while it gave another, Fe₂VAl, a false gap of about 1 eV. In later tests with our DFT code on ScAs and WSi₂, whose bands overlap by over 1 eV, it had the right signs, and missed their small coefficients by up to 7 μV/K. Our only test on a doped crystal whose bands overlap by over 0.1 eV in r²SCAN was Cu₃SbSe₄, which is really a semiconductor, and there it missed measured coefficients by up to 370 μV/K. Those tests were with spin–orbit coupling."}, "notes": ["Each mass is that of one parabolic band with as many holes and the same conductivity or Seebeck coefficient. Those are of the holes alone, and count the undoped crystal's own among them.", "The values without an axis are for grains of all orientations side by side.", "While one sign of carrier conducts, the coefficient depends on how the relaxation time changes with energy, and not on its length. The second set of values has scattering in proportion to the density of states, which in doped crystals missed measurements by more, nearly always falling short, and sometimes had the wrong sign. Among undoped semimetals it had the measured sign in CoSi, NbP, NbAs, TaAs and ScAs, but on r²SCAN's bands not in Fe₂VAl.", "Doping only moves the Fermi level in the static crystal's bands, which is crude at 10²¹ per cm³. Phonon drag and polarons are left out, and whether the crystal can be so doped or so heated isn't calculated.", "The remaining notes are on the crystal's structure and ground state.", "Tb is calculated as trivalent, with its 4f electrons held in the core, so their moment and levels are left out. Its PAW file is pslibrary's, regenerated with an added f projector that was set by agreement with VASP."], "caution": "Some of these results are doubtful; see the notes after them.", "structure": {"cell": {"a": 4.042, "c": 9.482}, "sites": [["Tb", "2a", 0, 0, 0], ["Co", "2a", 0, 0, 0.3434], ["Si", "2a", 0, 0, 0.5754], ["Si", "4b", 0, 0.5, 0.2423]], "relaxed_in": "r²SCAN", "starting_structure": "a calculated one from the Materials Project"}, "values": {"seebeck_coefficient_microvolt_per_K": null}, "ground_state": {"method": "r²SCAN", "program": "our DFT code", "energy_above_hull_meV_per_atom": 0, "magnetic_order_without_4f_moments": "none"}, "notes_on_the_results": {"notes": ["The interpolation puts a band edge 48 meV beyond every calculated level, which is more than our check allows. So the figures are only a guide, and aren't counted as this crystal's values.", "The bands are r²SCAN's, corrected by a fit to HSE06's own levels at 80 k-points. Near the edges the fit misses a point that is left out of it by about 7 meV, on average.", "The bands have an overlap of 2.01 eV, against an overlap of 1.63 eV in r²SCAN. A narrow gap or an overlap can change much with the method, and these results with it. The 4f electrons of Tb are held in the core. That leaves out their moments, which would scatter the carriers, and their levels, which may lie in the gap and trap them.", "Within 0.3 eV of their top, the valence bands have maxima at a point near k = (0, 0, 0.9) (2 valleys) and at a point near k = (0.24, 0, 0.99) (4 valleys, 0.15 eV lower). Here k is in the reciprocal axes of the conventional cell. Valleys with a barrier of under 15 meV between them count as one.", "These bands leave out spin–orbit coupling, which our DFT code can't give with the PAW files that we made to hold 4f in the core. It would change the coefficient wherever it splits or moves a band's edge. In VASP's r²SCAN, the bands have an overlap of 1.63 eV with it, and an overlap of 1.57 eV without.", "BoltzTraP2 interpolated the bands from 814 k-points that symmetry leaves distinct, and misses further points in and around the overlap by about 8 meV.", "If the real crystal has a gap, even HSE06 may leave it too narrow or closed, since the structure was relaxed without one, which can move the bonds that set it.", "The undoped crystal's own electrons and holes change the coefficient by 10 μV/K or more up to 10²¹ per cm³ at 300 K, up to 10²¹ at 600 K and up to 10²¹ at 900 K, and the second set's often at heavier doping and lower temperature too. Those values hang on the overlap, and on giving electrons and holes the same relaxation time.", "The undoped values hang on the overlap, and the coefficient above all on the assumption that electrons and holes have the same relaxation time.", "The highest power factor is sought among the dopings of 10¹⁷ to 10²¹ per cm³ that give the coefficient the carriers' own sign, and leave the Fermi level within 0.5 eV of the overlap. At 300 and 900 K it is still rising at one of those limits. At 300, 600 and 900 K its coefficient is under 100 μV/K in size, so the carriers' own conduction of heat would leave a poor thermoelectric."]}, "run_times": {"this_property": ["Our DFT code, r²SCAN single point with band energies, 7 runs (5 atoms, 600 k-points): from 9 s (bands at 12 k-points) to 22 s (bands at 267 k-points) on 4 vCPUs (AMD EPYC), summing to 98 s.", "Gaussian-process model of a hybrid's correction to the bands, 4 runs: 2 to 3 s each on 4 vCPUs (AMD EPYC), summing to 9 s.", "Our DFT code, HSE06 single point with band energies, 3 runs (5 atoms, 75 k-points, light settings): from 66 s to 92 s (both of those: bands at 20 k-points) on 16 vCPUs (AMD EPYC), summing to 4.1 min.", "BoltzTraP2, band interpolation and Boltzmann transport (5 atoms, 9 bands, 814 irreducible k-points): 44 s on 4 vCPUs (AMD EPYC).", "BoltzTraP2, band interpolation and search for valleys (5 atoms, 9 bands, 814 irreducible k-points): 44 s on 4 vCPUs (AMD EPYC).", "Together these used 79 vCPU-minutes."]}}